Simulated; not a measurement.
{"formula": "Y4Si2O7S3", "space_group": "I4_1/amd", "property": "surface energy and band edges", "of": {"face": "(2 1 1)", "termination": "Y, with O at 0.23 Å beneath it as cut"}, "method": {"name": "r²SCAN on a slab", "program": "dft"}, "notes": ["The cut breaks 10.5 Y–S (2.77 to 3.34 Å), 7.3 Y–O (2.37 to 2.53 Å) and 2.1 Si–O (1.62 Å) bonds per nm², for the two new faces together.", "The slab is bare and stoichiometric. A learned potential (PET-OMat) chose its cut and starting positions, from which r²SCAN relaxed it.", "The remaining notes are on the crystal's structure and ground state.", "The gap in r²SCAN is typically 20 to 30% too narrow, by our tests."], "caution": "Some of these results are doubtful; see the notes after them.", "values": {"surface_energy_J_per_m2": null, "ionisation_energy_eV": null, "electron_affinity_eV": null}, "structure": {"origin_choice": 2, "cell": {"a": 11.674, "c": 13.638}, "sites": [["Y", "16g", 0.1718, 0.4218, 0.875], ["Y", "16h", 0, 0.0136, 0.3409], ["Si", "16h", 0, 0.1249, 0.0961], ["O", "8e", 0, 0.25, 0.1482], ["O", "16h", 0, 0.0178, 0.1738], ["O", "32i", 0.1224, 0.1089, 0.0415], ["S", "4a", 0, 0.75, 0.125], ["S", "4b", 0, 0.25, 0.375], ["S", "16f", 0.3535, 0, 0]], "relaxed_in": "r²SCAN", "starting_structure": "a measured one from the Crystallography Open Database", "slab": {"atoms": 192, "thickness_A": 14.6, "surface_cell": {"a": 10.71, "b": 17.95, "gamma": 82.6}}}, "ground_state": {"method": "r²SCAN", "program": "dft", "energy_above_hull_meV_per_atom": 0, "magnetic_order": "none"}, "notes_on_the_results": {"notes": ["More than 3.5 Å below the face, neighbouring atoms move 1.5 Å against each other as the slab relaxes, so it may no longer be a piece of this crystal. So its figures are unreliable, and none is given as a value."], "on_the_method": {"known_error": "None applies, since it gives no value."}}, "run_times": {"this_property": ["The learned potential PET-OMat, first guess at the structure, which DFT may not use (64 atoms): 15 s on 4 vCPUs (AMD EPYC).", "The learned potential PET-OMat, screening and relaxations of candidate slabs, 5 runs: from 10 s (at most 128 atoms) to 29 min (at most 200 atoms, 6 faces) on 16 vCPUs, summing to 68 min.", "r²SCAN relaxation in a fixed cell, 7 runs (cell with vacuum): from 59 s (128 atoms, 4 k-points, 7 steps) to 6.0 min (320 atoms, 2 k-points, 9 steps) on 16 vCPUs (AMD EPYC), summing to 18 min.", "r²SCAN single point, 10 runs: from 18 s (64 atoms, 20 k-points) to 8.7 min (320 atoms, 4 k-points, cell with vacuum) on 16 vCPUs, summing to 19 min.", "r²SCAN single point, 2 runs (64 atoms): 25 s (16 k-points) and 33 s (12 k-points) on 4 vCPUs (AMD EPYC).", "r²SCAN single point with band energies, 4 runs: from 10 s (64 atoms, 16 k-points, bands at 1 k-point) to 9.8 min (320 atoms, 4 k-points, bands at 14 k-points, cell with vacuum) on 16 vCPUs, summing to 16 min.", "r²SCAN single point with band energies (64 atoms, 2×2×2 k-mesh, bands at 1 k-point): 24 s on 4 vCPUs (AMD EPYC).", "HSE06 single point with band energies (64 atoms, 16 k-points, bands at 1 k-point): 53 s on 32 vCPUs (AMD EPYC).", "HSE06 single point, 2 runs (128 atoms, 4 k-points, cell with vacuum): 3.9 to 6.3 min each on 16 vCPUs (AMD EPYC).", "Together these used 36 vCPU-hours.", "These runs were for 4 cuts of its faces together."]}}